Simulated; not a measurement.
{"reaction": "Mo(EtCp)2H2 + NH3 → Mo(EtCp)2H(NH2) + H2", "what": "Exchange of H in bis(ethylcyclopentadienyl)dihydridomolybdenum with NH3, in the gas", "ligands": {"EtCp": "ethylcyclopentadienyl", "NH2": "amido"}, "about": "Each species is calculated as one uncharged molecule in vacuum, in its lowest form found, whatever its form in a real solid, liquid or vapour. Molecules are chosen to fill series, and some have never been made.", "series": ["Exchange of H in MoH2Z2 with NH3, in the gas"], "method": {"program": "The DFT code, in Gaussian basis sets, with all electrons and scalar relativity (X2C).", "structures": "Shapes, conformers and spins were searched with the learned potential OrbMol-v2. The lowest few of each spin were then relaxed in PBE0-D3(BJ), which also gave the harmonic vibrations. That used x2c-TZVPPall on C and H, and the energies' basis on other atoms.", "energies": "Single points on those structures, each with a search for lower electronic states, in x2c-TZVPPall (quadruple zeta from K on) with added diffuse functions, and with no counterpoise correction. Open shells are unrestricted, and so is a singlet where that lowers it. Each species has the spin that is lowest in ωB97M-V, which is the main method. ωB97M(2) is a double hybrid. Its second-order term can fail badly for a partly filled d shell, above all in the first row.", "CCSD(T)": "On restricted Hartree–Fock orbitals, in x2c-TZVPPall, plus MP2's change on going to x2c-QZVPPall with added diffuse functions. Hf to Hg instead have cc-pwCVTZ-PP and cc-pwCVQZ-PP, with core potentials. The valence is correlated, with any shells just under it, and the rest is frozen. It isn't extrapolated to a complete basis.", "thermal_terms": "An ideal gas at 1 bar, of rigid rotors with PBE0-D3(BJ)'s unscaled harmonic vibrations. The entropy of modes under about 100 cm⁻¹ is damped by Grimme's formula. Only one conformer counts, so entropies and free energies of floppy molecules are rough. All the methods share these terms, and the spin–orbit shift.", "charges_and_bond_orders": "Intrinsic charges and spin populations come from the DFT code's own form of intrinsic atomic orbitals, and bond orders are Wiberg–Mayer indices in similar orbitals.", "spin_orbit_coupling": "Its shift is that of self-consistent two-component PBE0, in a triple-zeta basis with spin–orbit core potentials on heavy atoms. A light degenerate radical has its first-order lowering instead, and a free F, Cl or Br atom has its hydride's shift plus that lowering (an atom's from the DFT code's built-in PBE atom)."}, "check_against_measurements": "This reaction counts as unchecked, as the check had too few cases like it. On 30 measured exchange enthalpies (nearly all the mean, per ligand, of replacing all of a centre's halides, methyls or hydrides with HF or water), ωB97M-V is off by a mean of 5 kJ/mol (11%), and passes the marks that were set beforehand.", "check_of_the_search": "Of 139 random reactions that were searched again, with 2.5 times the effort and other random starts, 0 of 263 species and 2 of 32 saddles came out over 4 kJ/mol lower. The largest fall in a barrier was 41 kJ/mol (13%). The reaction enthalpies moved by a mean of 0.1 kJ/mol (0.04%). That leaves out 1 whose repeat hadn't ended.", "products_less_reactants": {"enthalpy_at_298_K_kJ_per_mol": {"ωB97M-V": 65.9, "PBE0-D3(BJ)": 68.4, "r²SCAN-D4": 53.0, "ωB97M(2)": 64.4, "CCSD(T)": 63.9}, "agreement": "The 5 values agree on its sign. They span 15 kJ/mol, or 23% of ωB97M-V's.", "its_parts_kJ_per_mol": {"ωB97M-V electronic energy": 79.1, "spin–orbit shift": 0.0, "PBE0-D3(BJ) zero-point energy": -16.1, "heating to 298 K": 2.9}, "PBE0-D3(BJ)_entropy_at_298_K_J_per_mol_K": -31, "ωB97M-V_Gibbs_energy_at_1_bar_kJ_per_mol": {"298 K": 75, "500 K": 80, "700 K": 84}, "D3(BJ)_dispersion's_part_of_PBE0's_value_kJ_per_mol": -9.4}, "barrier": {"path": "One step, in the reactant's spin, in which one molecule of the co-reactant binds to the centre, and passes a hydrogen to the leaving ligand's donor atom. No other mechanism was searched, and one may be faster. Any complex of the two reactants isn't calculated here. Where a Lewis acid meets a base such as NH3 or H2O, the barrier from their complex can be higher by 100 kJ/mol or more.", "no_result": "The learned potential OrbMol-v2 found a saddle point, but neither PBE0-D3(BJ) nor ωB97M-V gave one from it that joins these reactants and products. That doesn't show that there is none."}, "species": [{"species": "Mo(EtCp)2H2", "name": "bis(ethylcyclopentadienyl)dihydridomolybdenum", "formula": "C14H20Mo", "spin": "singlet", "spins_tried": ["singlet", "triplet"], "starts_relaxed": {"by the learned potential": 46, "by DFT, until clearly higher": 4}, "in_PBE0-D3(BJ)": {"bonds_to_the_centre": [{"ligand": "EtCp", "count": 2, "binds": "by 5 of its 5 possible donor atoms", "distances_Å": {"Mo–C": [2.226, 2.262, 2.265, 2.316, 2.336]}, "sum_of_those_bonds'_orders": 1.71, "ligand's_intrinsic_charge_e": -0.2}, {"ligand": "H", "count": 2, "distances_Å": {"Mo–H": 1.672}, "bond_order": 0.75, "relaxed_force_constant_N_per_m": 217, "ligand's_intrinsic_charge_e": -0.13}], "angles_degrees": {"EtCp–Mo–EtCp": [154], "EtCp–Mo–H": [100], "H–Mo–H": [76]}, "centre's_charge_e": {"intrinsic": 0.65, "Bader": 1.29}, "dipole_moment_D": 0.93, "highest_filled_level_eV": -4.85, "orbital_gap_eV": 4.59, "zero_point_energy_kJ_per_mol": 783.4, "entropy_at_298_K_J_per_mol_K": 498, "strongest_harmonic_infrared_bands_[cm⁻¹,km/mol]": [[1977, 51], [3029, 61], [3052, 50], [3125, 56], [3135, 46]], "atoms_Å": "Mo 0.000 0.000 0.000; C 1.928 1.177 -0.509; C 0.835 2.005 -0.860; C 0.575 3.399 -0.387; C 1.129 3.719 0.988; C 0.074 1.315 -1.843; C 0.723 0.071 -2.104; C 1.874 -0.021 -1.267; H 2.681 1.415 0.224; H -0.503 3.575 -0.407; H 1.013 4.083 -1.124; H 0.880 4.742 1.275; H 0.716 3.038 1.733; H 2.216 3.627 1.014; H -0.801 1.702 -2.338; H 0.411 -0.662 -2.831; H 2.597 -0.819 -1.243; C -0.705 -1.448 1.664; C -1.817 -0.641 1.324; C -2.637 0.199 2.250; C -1.892 0.721 3.464; C -2.096 -0.857 -0.053; C -1.161 -1.817 -0.544; C -0.287 -2.180 0.523; H -0.243 -1.494 2.636; H -3.056 1.032 1.681; H -3.488 -0.409 2.579; H -2.545 1.343 4.079; H -1.528 -0.094 4.093; H -1.032 1.318 3.156; H -2.912 -0.413 -0.600; H -1.135 -2.217 -1.545; H 0.509 -2.905 0.492; H -0.616 1.309 0.839; H 0.993 0.115 1.343"}}, {"species": "NH3", "name": "ammonia", "formula": "H3N", "smiles": "N", "spin": "singlet"}, {"species": "Mo(EtCp)2H(NH2)", "name": "amidobis(ethylcyclopentadienyl)hydridomolybdenum", "formula": "C14H21MoN", "spin": "singlet", "spins_tried": ["singlet", "triplet"], "starts_relaxed": {"by the learned potential": 54, "by DFT, until clearly higher": 5}, "in_PBE0-D3(BJ)": {"bonds_to_the_centre": [{"ligand": "EtCp", "count": 1, "binds": "by 5 of its 5 possible donor atoms", "distances_Å": {"Mo–C": [2.246, 2.261, 2.323, 2.368, 2.462]}, "sum_of_those_bonds'_orders": 1.64, "ligand's_intrinsic_charge_e": -0.2}, {"ligand": "EtCp", "count": 1, "binds": "by 5 of its 5 possible donor atoms", "distances_Å": {"Mo–C": [2.235, 2.246, 2.308, 2.348, 2.428]}, "sum_of_those_bonds'_orders": 1.7, "ligand's_intrinsic_charge_e": -0.2}, {"ligand": "H", "count": 1, "distances_Å": {"Mo–H": 1.664}, "bond_order": 0.77, "relaxed_force_constant_N_per_m": 217, "ligand's_intrinsic_charge_e": -0.11}, {"ligand": "NH2", "count": 1, "distances_Å": {"Mo–N": 2.049}, "bond_order": 0.79, "relaxed_force_constant_N_per_m": 158, "ligand's_intrinsic_charge_e": -0.37}], "angles_degrees": {"EtCp–Mo–EtCp": [142], "EtCp–Mo–H": [101], "EtCp–Mo–N": [106, 109], "H–Mo–N": [77]}, "centre's_charge_e": {"intrinsic": 0.87, "Bader": 1.49}, "dipole_moment_D": 1.41, "highest_filled_level_eV": -4.78, "orbital_gap_eV": 4.53, "zero_point_energy_kJ_per_mol": 831.6, "entropy_at_298_K_J_per_mol_K": 528, "strongest_harmonic_infrared_bands_[cm⁻¹,km/mol]": [[295, 54], [369, 57], [793, 52], [1953, 49], [3129, 65]], "atoms_Å": "Mo 0.000 0.000 0.000; C -0.059 -0.411 -2.331; C 0.799 -1.415 -1.850; C 2.224 -1.626 -2.212; C 2.774 -0.617 -3.202; C 0.093 -2.152 -0.871; C -1.254 -1.679 -0.809; C -1.340 -0.597 -1.721; H 0.183 0.319 -3.085; H 2.794 -1.566 -1.280; H 2.329 -2.643 -2.605; H 2.712 0.393 -2.792; H 3.822 -0.824 -3.422; H 2.226 -0.633 -4.147; H 0.496 -2.975 -0.305; H -2.056 -2.117 -0.239; H -2.232 -0.050 -1.973; C -0.472 2.297 0.118; C 0.268 2.043 1.285; C 1.540 2.703 1.695; C 2.149 3.607 0.639; C -0.407 1.041 2.019; C -1.628 0.716 1.353; C -1.661 1.502 0.172; H -0.223 3.015 -0.647; H 2.255 1.930 1.985; H 1.331 3.285 2.599; H 1.480 4.433 0.388; H 2.355 3.057 -0.282; H 3.087 4.036 0.991; H -0.074 0.627 2.957; H -2.401 0.063 1.725; H -2.473 1.553 -0.532; H 0.275 -1.072 1.242; N 2.038 0.064 0.210; H 2.554 0.860 -0.134; H 2.458 -0.256 1.068"}}, {"species": "H2", "name": "hydrogen", "formula": "H2", "smiles": "[H][H]", "spin": "singlet"}], "run_times": ["search over shapes, conformers and spins, with the learned potential OrbMol-v2, 4 runs (2 to 37 atoms): 10 to 819 s each on 4 vCPUs (AMD EPYC).", "PBE0-D3(BJ) relaxations and vibrations, in the DFT code, 2 runs (35 to 37 atoms): 636 to 1,289 s each on 16 vCPUs (AMD EPYC).", "single points in four functionals, with PBE0's charges and bond orders, in the DFT code, 2 runs (35 to 37 atoms): 410 to 519 s each on 16 vCPUs (AMD EPYC).", "PBE0-D3(BJ) relaxations and vibrations, in the DFT code, 2 runs (2 to 4 atoms): 3 to 7 s each on 4 vCPUs (AMD EPYC).", "single points in four functionals, with PBE0's charges and bond orders, in the DFT code, 2 runs (2 to 4 atoms): 10 to 15 s each on 4 vCPUs (AMD EPYC).", "PBE0 single points without and with spin–orbit coupling, in the DFT code, 2 runs (35 to 37 atoms): 27 to 36 s each on 16 vCPUs (AMD EPYC).", "CCSD(T) in a triple-zeta basis, and MP2 in a quadruple-zeta one, in the DFT code, 2 runs (35 to 37 atoms): 139 to 146 s each on one H200.", "PBE0 single points without and with spin–orbit coupling, in the DFT code, 2 runs (2 to 4 atoms): 3 s each on 4 vCPUs (AMD EPYC).", "CCSD(T) in a triple-zeta basis, and MP2 in a quadruple-zeta one, in the DFT code, 2 runs (2 to 4 atoms): 3 s each on 4 vCPUs (AMD EPYC).", "search for the saddle point, with the learned potential OrbMol-v2 (39 atoms): 2,137 s on 4 vCPUs (AMD EPYC).", "PBE0-D3(BJ) saddle search and vibrations, in the DFT code (39 atoms): 1,216 s on 16 vCPUs (AMD EPYC).", "ωB97M-V saddle search, relaxations and vibrations, in the DFT code (39 atoms): 1,503 s on 32 vCPUs (AMD EPYC)."]}